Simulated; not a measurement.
{"formula": "RhNbO4", "space_group": "I4_1md", "property": "large polarons", "method": {"name": "r²SCAN, by Fröhlich's model and Feynman's solution of it, from the band masses, the Born charges and the vibrations at Γ", "program": "dft", "known_error": "In our tests on six simple semiconductors and halides, the electrons' coupling lay within 20% of the value that follows from measurements in five (listed by Devreese, arXiv:cond-mat/0004497) and was half of it in CuCl (whose measured phonon we took from memory), and holes, edges of d or f bands and compounds of Pb, Bi or Po weren't tested."}, "notes": ["Masses are in electron masses, at the polar phonons' energy from each band edge, and α is the Fröhlich coupling. The model leaves out short-range forces, which can trap a carrier whatever its α.", "Here k is in the reciprocal vectors of the cell that is given.", "The remaining notes are on the crystal's structure and ground state.", "In our tests on compounds of Rh, Ir, Pd, Pt or Au with oxygen or a halogen, the gap in r²SCAN was typically 30 to 50% narrower than HSE06's, which may itself be too wide."], "caution": "Some of these results are doubtful; see the notes after them.", "structure": {"cell": {"a": 6.702, "c": 5.99}, "sites": [["Rh", "4a", 0, 0, 0], ["Nb", "4a", 0, 0, 0.4831], ["O", "8b", 0, 0.1955, 0.7423], ["O", "8b", 0, 0.2043, 0.2599]], "relaxed_in": "r²SCAN", "starting_structure": "a calculated one from the Materials Project"}, "values": {"electron_frohlich_coupling": 2.77, "electron_polaron_binding_meV": 150, "electron_polaron_mass_m_e": 5.1, "hole_frohlich_coupling": 1.79, "hole_polaron_binding_meV": 96, "hole_polaron_mass_m_e": 2.1, "mean_longitudinal_polar_phonon_meV": 52}, "ground_state": {"method": "r²SCAN", "program": "dft", "energy_above_hull_meV_per_atom": 12, "magnetic_order": "none"}, "notes_on_the_results": {"notes": ["ε∞ is 8.63 and ε₀ is 40.3, and 1/ε∞ − 1/ε₀, as a mean over directions, is 0.0896. The longitudinal polar modes that screen most lie between 25 and 94 meV. One mean stands for them only roughly.", "Electrons, at a point near k = (0, 0, 0.74): the conductivity mass is 2.7, and α uses ⟨√m⟩² = 3.3. Summed over the polar modes, α is 2.77, and with a mean phonon of 52 meV the length √(ħ/2mω) is 4.7 Å. The polaron is bound by 150 meV, and its mass is 5.1. With the band's anisotropy, the coupling adds to the polaron's mass, to first order, as α = 3.14 would in a round band. By direction and band, the masses run from about 1.3 to 5.2 or more, so one mass stands for them only roughly. So heavy a carrier, with so short a length, may really be a small polaron, which this model doesn't describe.", "Holes, at a point near k = (0, 0, 0.67): the conductivity mass is 1.5, and α uses ⟨√m⟩² = 1.4. Summed over the polar modes, α is 1.79, and with a mean phonon of 52 meV the length √(ħ/2mω) is 7.1 Å. The polaron is bound by 96.1 meV, and its mass is 2.1.", "Each band within 0.12 eV of an edge is calculated out to 0.4 Å⁻¹ from it, and interpolated smoothly between the calculated directions. The conductivity mass is from the carriers' mean squared speed in those bands, by Boltzmann's weights. Their kT is set to two fifths of the phonons' energy, so that a parabolic band's current would be carried at that energy.", "For the coupling and the range of masses, a band is taken as a parabola in each direction, which understates α and the polaron's mass where it flattens further out. Where it doesn't reach the phonons' energy, the parabola is fitted where it comes nearest to that, and is rough. In the coupling, a split-off band counts by its Boltzmann factor at 300 K, or is left out if it's over 0.04 eV away and flat in some direction. A polaron's mass is the conductivity mass times the factor that Feynman's whole solution gives for the ellipsoid that best fits its band.", "With so narrow a calculated gap, ε∞ and a light band's mass can be far off, and the polarons' values with them.", "The remaining notes are on the crystal's structure and ground state.", "The crystal lies 12 meV per atom above another structure of this formula, one from our own calculations in space group P-42_1m."]}, "run_times": {"this_property": ["r²SCAN DFPT Γ-point phonons, permittivity and Born charges with their ground state (12 atoms, 192 k-points, further k-points of its own for the field's response): 2.4 min on 4 vCPUs (Intel Xeon 6975P-C).", "r²SCAN single point with band energies, 2 runs (12 atoms, 4×4×4 k-mesh, bands at 49 k-points): 14 s each on 4 vCPUs (AMD EPYC).", "Together these used 11 vCPU-minutes."]}}